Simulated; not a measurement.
{"property": "formation energy and charge levels of a defect in a 2D semiconductor or insulator", "host": "monolayer SnSe₂ (1T)", "formula": "SnSe2", "defect": "an interstitial of Co inside the layer", "symbol": "Co_i", "series": ["Interstitials in monolayer SnSe₂, with what is put in changing", "Monolayers with Co as an interstitial, with the host changing"], "method": "Plane-wave PAW DFT in our DFT code, on a free-standing monolayer that repeats only in its plane, with no symmetry and no vibrations. r²SCAN+rVV10 made 84 rough relaxations in a cell of 36 sites at one k-point, from different sites, remade bonds, random moves and net spins, and from the lowest neutral shapes among 120 relaxations in a learned potential. The search had no starts from the learned potential PET-MAD. In 3,051 other cases its starts gave a neutral form over 0.1 eV (4% of a typical gap) below the other first starts' in 1.0%, and such a form of another defect in 2.4%. That test covered only neutral states. r²SCAN+rVV10 relaxed the lowest few at each charge in the main cell of 108 sites at Γ, and HSE06, which has no dispersion here, relaxed the lowest few of those, and each charge's shape at the next. r²SCAN+rVV10 also tried HSE06's lowest. rev-vdW-DF2 relaxed only r²SCAN+rVV10's lowest, or failing that HSE06's. Each of these three functionals has its own lattice, which is held. Forces were brought under 0.025 eV/Å. The charges from −2 to +2 were tried. The screened hybrid is a single point on HSE06's structure. It is r²SCAN with a share of exact exchange that follows the sheet's calculated screening, from 10% at short range to 100% at long range. Spin–orbit coupling is only in the values that name it, which are single points with any moment along the normal. Each listed charge's lowest state in the main cell was tested by our DFT code's search for lower electronic states. A charged cell is corrected to a lone defect by our own form of the dielectric-slab correction (after Komsa and others, Phys. Rev. X 4, 031044), with r²SCAN+rVV10's static polarisabilities and the far atoms' potentials.", "lab_check_and_known_error": "This kind missed its lab check for levels, sites and ionisation energies, and passed it for the type of doping. The levels were measured by tunnelling in Mo and W dichalcogenides on substrates, while these sheets are free, and are themselves uncertain by 0.1 to 0.35 eV. With spin–orbit shifts added, HSE06's one-electron levels missed 21 measured depths by 0.30 eV on average (14% of the gap, against a mark of 10%), mostly by being shallower, and ordered 87% of clearly different pairs rightly. Its charge transition levels missed 12 by 0.29 eV (15%), the screened hybrid's by 0.27 (14%), and both ordered only 55% rightly. HSE06 had the measured type of doping in 24 of 26 cases, and the site, shape or spin in 10 of 14, some of them measured on thicker crystals, and two hosts' ionisation energies missed by 3% on average. Before doubtful measurements were set aside those were 25 of 29, 10 of 15 and, for three hosts, 6%. No formation energy was checked against a measurement. In r²SCAN+rVV10, and mostly in Mo and W dichalcogenides, a cell about twice as large moved formation energies and levels by 0.02 eV on average (under 1% of the mean energy or gap), though a shallow carrier's can move by 0.2. In that functional VASP repeated 49 formation energies to 0.02 eV on average (0.7% of their mean size), and 99 levels to under 0.01 eV (0.3% of the gap). In 59 cases from across this kind, a search with three times the starts found an HSE06 state that was over 0.1 eV lower (4% of a typical gap) at 10 of 195 charges, by up to 0.85 eV, though at none in a Mo or W dichalcogenide.", "definitions": "A defect counts as named while its guests stay near their sites and no other atom leaves its own by most of a bond. Other defects of the same atoms, such as swaps, weren't searched in full. Charge transition levels are thermodynamic, between the lowest shapes and spins found at each charge, and include the weakly screened energy of charging a sheet in vacuum. Of the band gaps, only the screened hybrid's and G₀W₀'s have that energy too, so a level just beyond another method's edge (a negative depth) can be inside a free sheet's gap. The screened hybrid's depths can be a few tenths of an eV too large, as its gap is mostly wider than G₀W₀'s and lacks spin–orbit coupling. A substrate or a dielectric would narrow the gap, and make donors and acceptors shallower. A carrier spreads over the cell if its mean weight on the outer half of the atoms is over 60% of that on all. A charge that is only such a carrier isn't counted, and a method that doesn't hold a charge has no value for its levels. A defect that is positive at mid-gap acts as a donor, and one that is negative as an acceptor, while a neutral one may still be a deep trap. There two charges are given where a level lies within 0.1 eV, and a neutral defect's spread carrier counts as given up. The screening length is 2π times the in-plane polarisability. One-electron levels are Kohn–Sham eigenvalues above that method's valence band, aligned by the far atoms with no charge correction. They're among the ten bands on either side of the last filled one, less those that spread over the cell. Without spin or spin–orbit coupling each holds two electrons. HSE06's solid reservoirs have r²SCAN+rVV10's cells, which are scaled to its own minimum unless they hold layers, chains or molecules. In a limit that is rich in one of the host's elements, the monolayer sets the other's, and no further compound is considered. A method in which the monolayer is unstable against its elements has no such limits. Heights count from the bent sheet, and nearest atoms are in Å from the defect's middle, with z along the normal. Moments are Hirshfeld's. A small v is a vacancy.", "notes": ["The functionals differ over magnetic metals, and HSE06 suits them least, so formation energies from metallic Co are less sure, though the levels don't rest on that. In HSE06, r²SCAN+rVV10 and rev-vdW-DF2 that metal has 2.0, 1.7 and 1.6 μB, and a cohesion of 3.2, 4.9 and 5.2 eV an atom.", "In HSE06 and r²SCAN+rVV10 neutral Co_i is metastable, since the same atoms are lower as another defect, which is described at the end. No barrier between them was calculated, and no other neutral value is of that form.", "Co_i(+2) is counted, in r²SCAN+rVV10 and the runs that start from it, with another shape. There: One Co lies 1.15 Å from the sheet's middle plane, in line with a site of Se on the sheet's far side along the normal, with 4 Se at 2.31 (×2), 2.38 and 2.69 Å and 3 Sn at 2.60 and 2.79 (×2) Å.", "Co_i(+1) is counted, in r²SCAN+rVV10 and the runs that start from it, with another shape. There: One Co lies 0.23 Å from the sheet's middle plane, in line with a site of Se on the sheet's far side along the normal, with 4 Se at 2.17 and 2.56 (×3) Å and 3 Sn at 2.50 Å.", "Co_i(0) has another spin within 0.05 eV in HSE06, so its spin is undecided.", "Co_i(0) has opposed moments in HSE06, which favours them, so it may be a broken-symmetry stand-in for the true spin state. Its largest moment is 1.8 μB there, and 1.3 in r²SCAN+rVV10.", "Co_i(0) ended with another shape in rev-vdW-DF2 than it started with.", "Co_i(-1) has opposed moments in HSE06, which favours them, so it may be a broken-symmetry stand-in for the true spin state. Its largest moment is 1.7 μB there, and 0.0 in r²SCAN+rVV10.", "At the charge -2, r²SCAN+rVV10 didn't hold a further electron at the defect.", "In the screened hybrid the charge +2 is stable over less than 0.15 eV, which is within the method's error."], "host_values": {"lattice_constants_Å": {"HSE06": [3.823], "r²SCAN+rVV10": [3.815], "rev-vdW-DF2": [3.848]}, "bonds_in_HSE06_Å": {"Sn–Se": [2.7]}, "band_gap_eV": {"HSE06": 1.52, "screened hybrid": 2.36, "r²SCAN+rVV10": 1.1, "rev-vdW-DF2": 0.71, "r²SCAN+rVV10 with spin–orbit coupling": 1.08, "G₀W₀ from r²SCAN, on HSE06's structure": 2.19}, "valence_band_from_the_vacuum_eV": {"HSE06": -6.58, "screened hybrid": -7.05, "r²SCAN+rVV10": -6.34, "rev-vdW-DF2": -6.17, "r²SCAN+rVV10 with spin–orbit coupling": -6.29}, "static_screening_length_in_r²SCAN+rVV10_Å": 57.8, "carriers_trapped_by_the_perfect_sheet": {"about": "In the same cells and methods, the sheet with no defect was searched for a pair of holes or of electrons that traps itself, from joined atoms and broken bonds, and in HSE06 for a single carrier, from a few distortions. A positive depth means that they are lower trapped than in the band, and a negative one that the state is metastable. No barrier to trapping was calculated, and none of this was checked against a measurement.", "states": [{"carriers": "two holes", "structure_in_HSE06": "Of the host's atoms, these have drawn together: Se–Se from 3.82 to 2.39 Å. Of the host's atoms, these have drawn apart: Se–Sn from 2.70 to 3.85 Å (×2). The sheet bends by 0.2 Å across the cell.", "transition": "(+2/0)", "above_the_valence_band_eV": {"HSE06": -0.08, "screened hybrid": 0.24, "r²SCAN+rVV10": -0.44}}]}, "formation_energy_eV_per_formula_unit": {"HSE06": -1.22, "r²SCAN+rVV10": -1.11, "rev-vdW-DF2": -0.81}}, "formation_energy_when_neutral_eV": {"caution": "Some of these results are doubtful; see the notes after them.", "from hcp Co": {"HSE06": 0.65, "r²SCAN+rVV10": 1.05, "rev-vdW-DF2": 0.71}, "notes_on_the_results": {"caution": ["At the charge 0 the same atoms were 0.3 eV lower as another defect, in HSE06, which isn't counted."]}}, "energy_released_as_the_free_neutral_atom_joins_the_sheet_eV": {"HSE06": 2.59, "r²SCAN+rVV10": 3.84, "rev-vdW-DF2": 4.46}, "charge_with_the_Fermi_level_at_mid_gap": {"HSE06": "+1", "screened hybrid": "+1", "r²SCAN+rVV10": "+1 or 0", "rev-vdW-DF2": "+1 or 0"}, "charges_stable_within_the_gap": {"HSE06": [2, 1, 0], "screened hybrid": [2, 1, 0, -1]}, "charge_transition_levels": [{"transition": "(+2/+1)", "caution": "Some of these results are doubtful; see the notes after them.", "from_the_vacuum_eV": {"HSE06": -6.43, "screened hybrid": -6.71, "r²SCAN+rVV10": -6.74, "rev-vdW-DF2": -6.95, "r²SCAN+rVV10 with spin–orbit coupling": -6.73}, "above_the_valence_band_eV": {"HSE06": 0.15, "screened hybrid": 0.34, "r²SCAN+rVV10": -0.4, "rev-vdW-DF2": -0.77, "r²SCAN+rVV10 with spin–orbit coupling": -0.43}, "below_the_conduction_band_eV": {"HSE06": 1.37, "screened hybrid": 2.03, "r²SCAN+rVV10": 1.51, "rev-vdW-DF2": 1.49, "r²SCAN+rVV10 with spin–orbit coupling": 1.51}, "notes_on_the_results": {"caution": ["In the screened hybrid the perfect sheet's own level for trapped holes is deeper than this one or within 0.2 eV of it, so in this step the defect holds them little better, if at all. At the charge +2, r²SCAN+rVV10 has another shape or spin than HSE06, and rev-vdW-DF2 starts from that. At the charge +1, r²SCAN+rVV10 has another shape or spin than HSE06, and rev-vdW-DF2 starts from that."]}}, {"transition": "(+1/0)", "caution": "Some of these results are doubtful; see the notes after them.", "from_the_vacuum_eV": {"HSE06": -5.56, "screened hybrid": -5.69, "r²SCAN+rVV10": -5.77, "rev-vdW-DF2": -5.9, "r²SCAN+rVV10 with spin–orbit coupling": -5.76}, "above_the_valence_band_eV": {"HSE06": 1.02, "screened hybrid": 1.36, "r²SCAN+rVV10": 0.57, "rev-vdW-DF2": 0.28, "r²SCAN+rVV10 with spin–orbit coupling": 0.53}, "below_the_conduction_band_eV": {"HSE06": 0.5, "screened hybrid": 1.01, "r²SCAN+rVV10": 0.54, "rev-vdW-DF2": 0.44, "r²SCAN+rVV10 with spin–orbit coupling": 0.54}, "notes_on_the_results": {"caution": ["At the charge +1, r²SCAN+rVV10 has another shape or spin than HSE06, and rev-vdW-DF2 starts from that. At the charge 0 the same atoms were 0.3 eV lower as another defect, in HSE06, which isn't counted."]}}, {"transition": "(0/-1)", "caution": "Some of these results are doubtful; see the notes after them.", "from_the_vacuum_eV": {"HSE06": -4.81, "screened hybrid": -4.86, "r²SCAN+rVV10": -5.09, "rev-vdW-DF2": -5.42, "r²SCAN+rVV10 with spin–orbit coupling": -5.08}, "above_the_valence_band_eV": {"HSE06": 1.77, "screened hybrid": 2.19, "r²SCAN+rVV10": 1.25, "rev-vdW-DF2": 0.76, "r²SCAN+rVV10 with spin–orbit coupling": 1.22}, "below_the_conduction_band_eV": {"HSE06": -0.25, "screened hybrid": 0.17, "r²SCAN+rVV10": -0.15, "rev-vdW-DF2": -0.05, "r²SCAN+rVV10 with spin–orbit coupling": -0.14}, "notes_on_the_results": {"caution": ["At the charge -1 the carrier is lower when spread over the cell in HSE06, where a higher state that holds it is counted. At the charge 0 the same atoms were 0.3 eV lower as another defect, in HSE06, which isn't counted."]}}], "agreement_of_the_methods": "HSE06, r²SCAN+rVV10 and rev-vdW-DF2 agree on the sign of the formation energy from the elements, and span 0.40 eV, or 38% of the largest. HSE06, screened hybrid, r²SCAN+rVV10 and rev-vdW-DF2 agree on its charge at mid-gap, though a level lies close to there. From the vacuum, the 4 functionals' (+2/+1) levels span 0.52 eV, or 34% of HSE06's gap. From the vacuum, the 4 functionals' (+1/0) levels span 0.34 eV, or 22% of HSE06's gap. From the vacuum, the 4 functionals' (0/-1) levels span 0.61 eV, or 40% of HSE06's gap.", "states": [{"charge": 2, "method": "HSE06", "net_spin_μB": 3, "structure": "One Co lies 1.36 Å from the sheet's middle plane, in a hollow, with 4 Se at 2.38 (×2), 2.57 and 2.62 Å and 3 Sn at 3.04 (×2) and 3.11 Å. Of the host's atoms, these have drawn apart: Se–Sn from 2.70 to 3.51 Å and Se–Sn from 2.70 to 4.05 Å (×2). The sheet bends by 0.3 Å across the cell.", "largest_moments_μB": ["Co 2.54", "Se 0.08", "Se 0.08", "Se 0.08", "Se 0.08"], "Bader_charges_e": ["Co +0.83"], "one_electron_levels_in_the_gap_eV": {"HSE06": [], "r²SCAN+rVV10 with spin–orbit coupling": ["0.67: empty", "0.75: empty", "0.90: empty"]}, "charge_correction_eV": 2.22, "nearest_atoms": ["Co 0.00 0.00 -1.41", "Se -0.87 2.16 -1.88", "Se 1.44 -1.84 -1.88", "Se -2.17 -1.26 -1.95", "Se -0.54 -0.31 1.14", "Sn -2.74 0.88 -0.42", "Sn -0.61 -2.81 -0.42", "Sn 1.64 0.95 1.06", "Se 2.85 1.65 -1.12"], "next_states_found": [{"higher_by_eV": {"HSE06": 0.17}, "net_spin_μB": 3, "structure": "One Co lies 1.24 Å from the sheet's middle plane, in line with a site of Se on the sheet's far side along the normal, with 4 Se at 2.38, 2.40 (×2) and 2.59 Å and 3 Sn at 2.78 and 2.99 (×2) Å. Of the host's atoms, these have drawn apart: Se–Sn from 2.70 to 3.29 Å and Se–Sn from 2.70 to 3.70 Å (×2). The sheet bends by 0.5 Å across the cell."}]}, {"charge": 1, "method": "HSE06", "net_spin_μB": 2, "structure": "One Co lies 1.17 Å from the sheet's middle plane, in a hollow, with 4 Se at 2.37 (×2), 2.52 and 2.65 Å and 3 Sn at 2.48 and 2.87 (×2) Å. Of the host's atoms, these have drawn apart: Se–Sn from 2.70 to 3.30 Å and Se–Sn from 2.70 to 3.32 Å.", "largest_moments_μB": ["Co 2.08", "Sn -0.11", "Se -0.07", "Se 0.06", "Se 0.06", "Se 0.05"], "Bader_charges_e": ["Co +0.55"], "one_electron_levels_in_the_gap_eV": {"HSE06": ["0.22: down, filled, 71% on Se, 15% on Sn, 13% on Co"], "r²SCAN+rVV10 with spin–orbit coupling": ["0.02: filled", "0.06: filled", "0.94: empty", "1.01: empty"]}, "charge_correction_eV": 0.55, "nearest_atoms": ["Co 0.00 0.00 -1.25", "Se -2.23 -0.54 -1.82", "Se 2.23 -0.54 -1.81", "Sn 0.01 -2.10 0.07", "Se 0.01 2.48 -1.71", "Se 0.00 0.46 1.36", "Sn -2.03 1.63 -0.05", "Sn 2.04 1.62 -0.05", "Se 0.01 -4.10 -1.64"], "next_states_found": [{"higher_by_eV": {"HSE06": 0.36}, "net_spin_μB": 2, "structure": "One Co lies 0.24 Å from the sheet's middle plane, in line with a site of Se on the sheet's far side along the normal, with 4 Se at 2.17 and 2.56 (×3) Å and 3 Sn at 2.52 Å."}, {"higher_by_eV": {"HSE06": 0.41}, "net_spin_μB": 4, "structure": "One Co lies 1.33 Å from the sheet's middle plane, with 4 Se at 2.37 (×2), 2.57 and 2.59 Å and 3 Sn at 3.00 (×2) and 3.16 Å. Of the host's atoms, these have drawn apart: Se–Sn from 2.70 to 4.03 Å and Se–Sn from 2.70 to 4.04 Å. The sheet bends by 0.3 Å across the cell."}]}, {"charge": 0, "method": "HSE06", "net_spin_μB": 1, "structure": "One Co lies 0.84 Å from the sheet's middle plane, in line with a site of Se on the sheet's far side along the normal, with 4 Se at 2.38, 2.51 (×2) and 2.53 Å and 3 Sn at 2.50 (×2) and 2.84 Å.", "largest_moments_μB": ["Co 1.79", "Se -0.14", "Sn -0.12", "Sn -0.12", "Se -0.05"], "Bader_charges_e": ["Co +0.40"], "one_electron_levels_in_the_gap_eV": {"HSE06": ["0.08: up, filled, 89% on Se, 8% on Sn", "0.21: up, filled, 87% on Se, 8% on Sn, 6% on Co", "0.11: down, filled, 83% on Se, 10% on Co, 7% on Sn", "0.54: down, filled, 62% on Se, 20% on Co, 18% on Sn", "0.60: down, filled, 70% on Se, 17% on Sn, 13% on Co"], "r²SCAN+rVV10 with spin–orbit coupling": ["0.12 (×2): filled", "0.17: filled", "0.29 (×2): filled", "0.40: filled", "0.61: filled"]}, "nearest_atoms": ["Co 0.00 0.00 -0.80", "Se -1.88 -1.08 -1.77", "Sn -1.87 1.31 0.21", "Sn 0.20 -2.28 0.21", "Se 2.25 -0.76 -1.61", "Se 0.46 2.33 -1.61", "Se 0.39 0.23 1.69", "Sn 2.32 1.34 0.15"], "next_states_found": [{"higher_by_eV": {"HSE06": 0.05}, "net_spin_μB": 3, "structure": "One Co lies 1.20 Å from the sheet's middle plane, in a hollow, with 4 Se at 2.37 (×2), 2.64 and 2.69 Å and 3 Sn at 2.50 and 2.91 (×2) Å. Of the host's atoms, these have drawn apart: Se–Sn from 2.70 to 3.37 Å (×2)."}, {"higher_by_eV": {"HSE06": 0.11}, "net_spin_μB": 1, "structure": "One Co lies 1.13 Å from the sheet's middle plane, in a hollow, with 4 Se at 2.36 (×2), 2.53 and 2.62 Å and 3 Sn at 2.48 and 2.86 (×2) Å. Of the host's atoms, these have drawn apart: Se–Sn from 2.70 to 3.30 Å (×2). Its moments are opposed (a broken-symmetry state), so this isn't a true gap between multiplets."}]}, {"charge": -1, "method": "HSE06", "net_spin_μB": 0, "structure": "One Co lies 0.81 Å from the sheet's middle plane, in line with a site of Se on the sheet's far side along the normal, with 4 Se at 2.45 (×3) and 2.57 Å and 3 Sn at 2.55 Å.", "largest_moments_μB": ["Co 1.72", "Se -0.23", "Sn -0.10", "Sn -0.10", "Sn -0.10"], "Bader_charges_e": ["Co +0.35"], "one_electron_levels_in_the_gap_eV": {"HSE06": ["0.23 (×2): up, filled, 86% on Se, 8% on Sn, 7% on Co", "0.09 (×2): down, filled, 84% on Se, 9% on Co, 7% on Sn", "0.77 (×2): down, filled, 67% on Se, 17% on Sn, 16% on Co", "1.24: down, filled, 63% on Se, 31% on Sn, 6% on Co"], "r²SCAN+rVV10 with spin–orbit coupling": ["0.08 (×2): filled", "0.34 (×2): filled", "0.47 (×4): filled", "0.52 (×2): filled", "0.62 (×2): filled"]}, "charge_correction_eV": 0.53, "nearest_atoms": ["Co 0.00 0.00 -0.74", "Se 0.00 2.27 -1.67", "Se 1.97 -1.14 -1.66", "Se -1.97 -1.14 -1.66", "Sn -2.04 1.18 0.23", "Sn 0.00 -2.36 0.23", "Sn 2.04 1.18 0.23", "Se 0.00 0.00 1.83"], "next_states_found": [{"higher_by_eV": {"HSE06": 0.33}, "net_spin_μB": 0, "structure": "One Co lies 0.52 Å from the sheet's middle plane, in line with a site of Se on the sheet's far side along the normal, with 3 Sn at 2.45 Å and 4 Se at 2.46 Å. The sheet bends by 0.2 Å across the cell."}]}], "lowest_neutral_shapes_of_the_search": [{"method": "r²SCAN+rVV10, roughly, in the small cell", "above_the_lowest_eV": 0.0, "net_spin_μB": 1, "structure": "One Co lies 0.77 Å from the sheet's middle plane, in line with a site of Se on the sheet's far side along the normal, with 4 Se at 2.38 (×2), 2.55 and 2.59 Å and 3 Sn at 2.43, 2.57 and 2.59 Å. Of the host's atoms, these have drawn apart: Se–Sn from 2.71 to 3.21 Å and Se–Sn from 2.71 to 3.22 Å."}, {"method": "r²SCAN+rVV10, roughly, in the small cell", "above_the_lowest_eV": 0.45, "net_spin_μB": 3, "structure": "One Co lies 1.06 Å from the sheet's middle plane, with 4 Se at 2.24, 2.44, 2.51 and 2.67 Å and 3 Sn at 2.50, 2.61 and 2.95 Å. Of the host's atoms, these have drawn apart: Se–Sn from 2.71 to 3.26 Å."}], "the_same_neutral_atoms_as_another_defect": {"lower_by_eV": {"HSE06": 0.29, "r²SCAN+rVV10": 0.33}, "method": "HSE06", "net_spin_μB": 1, "structure": "One Co lies 0.15 Å beyond the sheet's outer plane of atoms, in line with a site of Sn along the normal, with 3 Se at 2.36 Å and 1 Sn at 2.44 Å. Of the host's atoms, these have drawn apart: Se–Sn from 2.70 to 3.31 Å, Se–Sn from 2.70 to 3.44 Å and Se–Sn from 2.70 to 3.45 Å."}, "run_times": ["r²SCAN+rVV10 single point in our DFT code (36 atoms): 18 s on 4 vCPUs (AMD EPYC).", "r²SCAN+rVV10 rough relaxations of the search, up to eight in turn, in our DFT code, 19 runs (37 atoms): 119 to 1,385 s each on 4 vCPUs (AMD EPYC 9755).", "relaxations with a learned potential, and not DFT (37 atoms): 6 s on one shared H100.", "r²SCAN+rVV10 single point in our DFT code, 6 runs (108 to 109 atoms): 64 to 377 s each on 16 vCPUs (AMD EPYC, AMD EPYC 9755).", "r²SCAN+rVV10 relaxation in our DFT code, 14 runs (109 atoms): 199 to 1,574 s each on 16 vCPUs (AMD EPYC 9755, Intel Xeon 6975P-C).", "HSE06 single point in our DFT code (108 atoms): 14 s on one H200.", "HSE06 relaxation in our DFT code, 23 runs (109 atoms): 20 to 68 s each on one H100.", "r²SCAN+rVV10 search for a lower electronic state in our DFT code, 6 runs (109 atoms): 950 to 1,426 s each on 16 vCPUs (AMD EPYC 9755).", "HSE06 search for a lower electronic state in our DFT code, 6 runs (109 atoms): 57 to 103 s each on one H100.", "screened hybrid single point in our DFT code (108 atoms): 58 s on one H200.", "screened hybrid single point with a search for a lower electronic state in our DFT code, 4 runs (109 atoms): 207 to 221 s each on one H100.", "rev-vdW-DF2 single point in our DFT code (108 atoms): 47 s on 16 vCPUs (AMD EPYC).", "rev-vdW-DF2 relaxation with a search for a lower electronic state in our DFT code, 4 runs (109 atoms): 220 to 800 s each on 16 vCPUs (AMD EPYC 9755).", "r²SCAN+rVV10 spin–orbit single point in our DFT code (108 atoms): 20 s on one H200.", "r²SCAN+rVV10 spin–orbit single point with a search for a lower electronic state in our DFT code, 4 runs (109 atoms): 29 to 70 s each on one H100.", "r²SCAN+rVV10 search for a lower electronic state in our DFT code, in which at least one calculation stopped for want of memory (109 atoms): 661 s on 16 vCPUs (AMD EPYC 9755).", "r²SCAN+rVV10 search for a lower electronic state in our DFT code (109 atoms): 32 s on one H100."]}